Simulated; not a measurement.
{"formula": "Cu2P7", "space_group": "C2/m", "property": "electronic permittivity and Born charges", "method": {"name": "HSE06 perturbation theory, with the ions held, on the structure from r²SCAN", "program": "dft", "known_error": "In our tests of HSE06 on 19 crystals without moments, the electronic permittivity was typically 2% from the measured one, and at worst 35% too low."}, "notes": ["The structure's stability wasn't tested in HSE06."], "caution": "Some of these results are doubtful; see the notes after them.", "values": {"electronic_permittivity": null, "refractive_index": null, "principal_refractive_indices": null, "birefringence": null, "reflectance_below_the_gap": null, "electronic_polarisability_Å3_per_formula_unit": null, "electronic_permittivity_tensor": null, "born_charges_e": null}, "structure": {"cell": {"a": 12.646, "b": 7.243, "c": 14.646, "beta": 107.51}, "sites": [["Cu", "4i", 0.0337, 0, 0.3557], ["Cu", "4i", 0.1562, 0, 0.9669], ["Cu", "4i", 0.2813, 0, 0.5732], ["Cu", "4i", 0.3809, 0, 0.2061], ["P", "4i", 0.1042, 0, 0.796], ["P", "4i", 0.2233, 0, 0.4074], ["P", "4i", 0.3462, 0, 0.0442], ["P", "4i", 0.472, 0, 0.6445], ["P", "8j", 0.0192, 0.2538, 0.5781], ["P", "8j", 0.0924, 0.2646, 0.0181], ["P", "8j", 0.1195, 0.3425, 0.1692], ["P", "8j", 0.2017, 0.2422, 0.6225], ["P", "8j", 0.2053, 0.2346, 0.7758]], "relaxed_in": "r²SCAN", "starting_structure": "a calculated one from the Materials Project"}, "ground_state": {"method": "r²SCAN", "program": "dft", "energy_above_hull_meV_per_atom": 0, "magnetic_order": "none"}, "notes_on_the_results": {"notes": ["Those differ slightly, which adds to the error of any difference between the runs, and can by itself fail a check.", "The numbers that follow are only as calculated, and are too unsure to count as results. The response to a field didn't converge with the k-points of our usual mesh, and no finer one was run.", "Electronic permittivity ε∞, with the ions held: 10.45 along b, and from 10.24 to 10.72 in the plane of a and c, with a mean of 10.47. Well below the gap and above the vibrations, the mean gives a refractive index of 3.236, and the birefringence is 0.074.", "Born charges in e, as means over directions, with their range over an element's sites: Cu −0.20 to +0.21, P −0.67 to +0.35.", "Where the gap without exact exchange is narrow or closed, as it is here, HSE06's electronic permittivity can be far off.", "The remaining notes are on the crystal's structure and ground state.", "At its size, the gap in r²SCAN is typically 20 to 40% too narrow, by our tests, and can be under half the real one."]}, "run_times": {"this_property": ["HSE06 single point (36 atoms, 15 k-points): 2.0 min on 16 vCPUs (Intel Xeon).", "HSE06 DFPT permittivity and Born charges with their ground state (36 atoms, 15 k-points): 42 min on 32 vCPUs (Intel Xeon).", "r²SCAN DFPT permittivity and Born charges with their ground state (36 atoms, 15 k-points): 6.0 min on 16 vCPUs (Intel Xeon).", "r²SCAN DFPT permittivity and Born charges with their ground state (36 atoms, 64 k-points, further k-points of its own for the field's response): 5.2 min on 16 vCPUs (Intel Xeon).", "Together these used 26 vCPU-hours."]}}